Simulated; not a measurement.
{"material": "amorphous Sn₄₈In₃₂W₂₀ oxide", "family": "amorphous oxide semiconductors", "design": {"base": "Sn", "second": "In", "second_percent": 32, "third": "W", "third_percent": 20, "fourth": null, "fourth_percent": 0}, "nominal_atomic_percent": {"In": 10.53, "O": 67.11, "Sn": 15.79, "W": 6.58}, "method": "One cell of this glass, which learned potentials quenched from the melt and DFT then relaxed. One cell's values scatter about the glass's. Springs kept the hot anions from pairing. So fast a quench leaves more disorder than a real glass has, and the composition may really crystallise or unmix. VASP then calculated the cells in r²SCAN+rVV10 at one k-point, without spin. A cell counts as relaxed if no force is over 0.15 eV/Å. A learned potential proposes how the ions follow a strain or a field, and directions in which it slides are pinned. That can leave one cell's modulus a fifth too high. The moduli are Voigt's averages, an upper bound. Neighbours are counted within 1.32 times the cation's usual distance to its three nearest anions, and their means are over the cations. The mean bond length averages each kind of bond's median. The formation energy is from the elements' crystals and molecules, whose runs had their own cutoff and k-meshes, with no correction. The electrons' responses are plain r²SCAN's. The spectrum is of independent electrons on a finer mesh, with the empty bands raised by HSE06's shift. Tauc's line is fitted where α is 30,000 to 200,000 per cm, and no gap is given where it ends well below the cells' lowest transitions. The index is at 633 nm, from ε∞ in a finite field, with that spectrum's dispersion.", "check_against_measurements": {"summary": "Against measurements on dense films and bulk glasses of oxides and oxynitrides, this method's mean error, and its root-mean-square error in a change, were: density 1% low and 5% (45 cases); Young's modulus 18% low and 21% (29 cases); index 1% high and 3% (34 cases); dielectric constant κ 3% low and 37% (76 cases); Tauc gap 13% low and 23% (31 cases, and 1 with no value). Over amorphous materials of all sorts, they were 1% high and 2% for 50 bond lengths, and 1% high and 13% for 53 coordination numbers. No formation energy or thermal conductivity was compared.", "properties": {"density": {"bar": "met", "least_change_taken_as_resolved": "12%"}, "Young's modulus": {"bar": "missed, with an error in a change of 21% (23% among films), against a bar of 11% and 64% for predicting no change", "least_change_taken_as_resolved": "26%"}, "refractive index": {"bar": "missed, with an error in a change of 4.1% among films, against a bar of 3.5% and 19% for predicting no change", "least_change_taken_as_resolved": "7%"}, "dielectric constant κ": {"bar": "missed, with an error in a change of 37% (45% among films), against a bar of 15% and 90% for predicting no change", "least_change_taken_as_resolved": "57%"}, "mean bond length": {"bar": "missed, with an error in a change of 2.7% among films, against a bar of 2% and 22% for predicting no change", "least_change_taken_as_resolved": "4%"}, "mean coordination number": {"bar": "missed, with an error in a change of 13% (15% among films), against a bar of 10% and 69% for predicting no change", "least_change_taken_as_resolved": "17%"}}}, "atoms_in_the_cell": {"In": 10, "O": 68, "Sn": 16, "W": 7}, "density_g_per_cm3": 6.601, "youngs_modulus_gpa": 102.015, "mean_coordination": 5.606, "mean_bond_length_angstrom": 2.042, "formation_energy_ev_per_atom": -1.886, "bulk_modulus_gpa": 87.294, "shear_modulus_gpa": 39.079, "failures": [], "structure_from_the_learned_potential": {"cubic_cell_side_angstrom": 11.133, "positions_angstrom": {"In": [[1.129, 4.617, 6.303], [1.512, 4.275, 2.187], [10.306, 3.121, 4.027], [5.303, 10.606, 2.592], [10.411, 6.441, 3.202], [2.989, 1.315, 1.258], [2.896, 10.658, 8.812], [8.767, 10.607, 7.429], [3.339, 7.839, 6.468], [7.472, 5.323, 10.748]], "O": [[3.779, 7.517, 4.488], [5.311, 7.0, 6.774], [1.93, 0.178, 7.046], [3.112, 5.613, 2.467], [2.513, 5.966, 7.247], [4.676, 7.874, 1.858], [5.604, 2.876, 6.317], [9.84, 0.992, 3.121], [9.79, 8.907, 8.316], [3.852, 1.385, 5.532], [3.334, 10.951, 3.011], [6.996, 5.763, 1.605], [7.272, 8.91, 0.44], [8.051, 10.349, 9.416], [7.559, 4.45, 5.675], [11.056, 2.956, 2.097], [8.812, 7.778, 2.905], [0.235, 7.145, 9.077], [7.202, 0.285, 1.886], [1.395, 2.968, 7.984], [3.459, 6.709, 10.549], [10.155, 10.627, 0.172], [8.855, 10.277, 4.431], [9.71, 7.939, 5.513], [6.765, 6.725, 4.086], [10.706, 8.113, 0.283], [6.055, 0.467, 4.466], [7.199, 0.888, 7.014], [10.882, 9.673, 2.72], [8.663, 1.949, 0.261], [5.007, 1.631, 1.641], [6.47, 3.595, 0.157], [1.135, 0.432, 1.364], [10.584, 5.722, 7.024], [1.158, 9.637, 4.823], [0.129, 5.733, 1.394], [2.814, 1.252, 10.078], [3.064, 8.485, 8.407], [7.94, 3.244, 8.22], [3.108, 4.157, 5.574], [2.511, 3.263, 0.655], [7.124, 9.345, 6.407], [8.469, 2.133, 5.164], [11.116, 2.246, 10.478], [8.163, 6.978, 7.435], [6.07, 8.366, 9.216], [0.615, 4.795, 4.139], [9.372, 4.482, 10.277], [3.012, 2.723, 3.307], [5.383, 4.034, 3.891], [9.886, 1.231, 8.282], [2.106, 9.6, 10.518], [7.409, 2.728, 2.642], [1.258, 5.003, 9.941], [6.284, 5.601, 9.059], [0.922, 8.031, 6.704], [1.234, 7.265, 3.601], [4.728, 10.168, 0.255], [2.277, 8.551, 1.669], [4.029, 9.836, 5.813], [10.985, 2.95, 5.959], [6.362, 1.068, 10.525], [6.526, 9.173, 3.387], [5.004, 10.772, 8.345], [8.772, 6.937, 10.353], [0.89, 0.926, 4.345], [10.408, 11.041, 6.163], [9.145, 4.79, 3.495]], "Sn": [[2.633, 11.033, 4.947], [0.699, 9.65, 0.876], [6.836, 7.699, 2.067], [10.462, 1.344, 1.106], [7.898, 8.395, 4.706], [7.872, 0.852, 3.69], [10.658, 6.071, 10.662], [3.67, 8.486, 0.16], [6.175, 10.277, 9.992], [1.772, 3.0, 9.951], [2.185, 6.684, 9.044], [5.679, 10.856, 6.367], [9.076, 8.975, 10.529], [7.195, 4.816, 3.545], [9.326, 2.612, 9.596], [0.368, 1.422, 7.08]], "W": [[10.47, 7.516, 7.179], [4.088, 3.044, 4.69], [7.36, 2.894, 6.527], [6.654, 2.008, 0.917], [2.887, 7.275, 2.99], [10.829, 10.6, 4.259], [6.516, 7.059, 8.056]]}}, "structure_relaxed_by_dft": {"cubic_cell_side_angstrom": 11.09, "positions_angstrom": {"In": [[1.128, 4.601, 6.269], [1.518, 4.238, 2.189], [10.257, 3.115, 4.017], [5.288, 10.586, 2.568], [10.391, 6.447, 3.178], [2.982, 1.278, 1.256], [2.852, 10.6, 8.78], [8.703, 10.57, 7.397], [3.337, 7.807, 6.437], [7.438, 5.324, 10.697]], "O": [[3.821, 7.447, 4.474], [5.309, 6.955, 6.724], [1.892, 0.15, 7.022], [3.149, 5.535, 2.468], [2.526, 5.928, 7.215], [4.66, 7.807, 1.833], [5.569, 2.896, 6.308], [9.811, 0.965, 3.118], [9.801, 8.921, 8.311], [3.863, 1.335, 5.577], [3.317, 10.887, 2.99], [6.973, 5.746, 1.601], [7.235, 8.88, 0.436], [7.997, 10.324, 9.377], [7.542, 4.464, 5.67], [10.986, 2.959, 2.077], [8.765, 7.756, 2.897], [0.239, 7.11, 9.035], [7.19, 0.289, 1.86], [1.408, 2.945, 7.953], [3.448, 6.651, 10.527], [10.105, 10.58, 0.167], [8.765, 10.245, 4.402], [9.731, 8.066, 5.478], [6.73, 6.701, 4.102], [10.636, 8.058, 0.299], [6.012, 0.522, 4.432], [7.153, 0.915, 6.985], [10.798, 9.571, 2.715], [8.622, 1.932, 0.256], [4.998, 1.636, 1.648], [6.421, 3.607, 0.14], [1.127, 0.406, 1.385], [10.549, 5.745, 6.938], [1.144, 9.586, 4.806], [0.154, 5.713, 1.386], [2.805, 1.219, 10.052], [3.072, 8.431, 8.392], [7.91, 3.251, 8.219], [3.109, 4.122, 5.564], [2.524, 3.234, 0.667], [7.048, 9.341, 6.391], [8.426, 2.161, 5.138], [0.0, 2.237, 10.445], [8.176, 7.032, 7.338], [6.03, 8.33, 9.166], [0.632, 4.75, 4.124], [9.342, 4.471, 10.259], [3.006, 2.643, 3.331], [5.372, 4.002, 3.865], [9.844, 1.218, 8.263], [2.055, 9.53, 10.469], [7.409, 2.737, 2.614], [1.259, 4.968, 9.905], [6.298, 5.555, 8.964], [0.967, 8.026, 6.682], [1.266, 7.198, 3.594], [4.681, 10.135, 0.267], [2.261, 8.484, 1.66], [3.999, 9.776, 5.778], [10.911, 2.952, 5.96], [6.309, 1.075, 10.469], [6.466, 9.14, 3.393], [4.956, 10.746, 8.31], [8.719, 6.925, 10.241], [0.871, 0.897, 4.335], [10.329, 11.014, 6.133], [9.125, 4.807, 3.494]], "Sn": [[2.609, 10.984, 4.915], [0.684, 9.586, 0.894], [6.806, 7.681, 2.066], [10.428, 1.328, 1.108], [7.845, 8.366, 4.714], [7.837, 0.869, 3.671], [10.619, 6.05, 10.623], [3.638, 8.443, 0.15], [6.122, 10.246, 9.947], [1.798, 2.979, 9.915], [2.186, 6.636, 9.013], [5.602, 10.87, 6.332], [9.032, 8.952, 10.474], [7.175, 4.808, 3.533], [9.305, 2.605, 9.57], [0.356, 1.414, 7.049]], "W": [[10.455, 7.539, 7.147], [4.103, 3.002, 4.697], [7.333, 2.903, 6.521], [6.638, 2.02, 0.9], [2.927, 7.211, 2.972], [10.746, 10.516, 4.251], [6.523, 7.042, 7.994]]}}, "run_times": ["melt and quench on the learned potential PET-MAD-S 1.6 (with VASP's single points, to correct its pressure), 6 runs (101 to 102 atoms): 2,791 to 7,400 s each on 16 vCPUs (AMD EPYC, Intel Xeon).", "r²SCAN+rVV10 relaxation in VASP, 6 runs (101 to 102 atoms): 623 to 2,388 s each on 16 vCPUs (AMD EPYC, Intel Xeon).", "r²SCAN response to a field in VASP, 4 runs (101 to 102 atoms): 2,179 to 3,071 s each on 16 vCPUs (AMD EPYC, Intel Xeon).", "r²SCAN response to a field in VASP (again, by damped steps, as the Born charges had missed their sum rule) (101 atoms): 5,006 s on 16 vCPUs (Intel Xeon).", "r²SCAN+rVV10 force constants in VASP, 4 runs (101 to 102 atoms): 887 to 1,209 s each on 16 vCPUs (AMD EPYC).", "r²SCAN+rVV10 elastic constants in VASP, 6 runs (101 to 102 atoms): 1,496 to 2,140 s each on 16 vCPUs (AMD EPYC).", "HSE06 levels in VASP, 4 runs (101 to 102 atoms): 246 to 453 s each on 16 vCPUs (AMD EPYC).", "r²SCAN optical spectrum in VASP, 4 runs (101 to 102 atoms): 1,318 to 1,972 s each on 16 vCPUs (AMD EPYC, Intel Xeon)."]}